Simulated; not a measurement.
{"formula": "Mg4NiGa3", "space_group": "Pmm2", "property": "electric field gradients and quadrupole couplings", "method": {"name": "r²SCAN", "program": "our DFT code", "known_error": "In our tests on 74 crystals, 83 quadrupole couplings of various elements lay typically 10% from the measured ones, and within 25% four times in five, though small ones can be far off."}, "notes": ["The gradients are for atoms at rest. Vzz is the tensor's principal value of largest size. A coupling is the size of eQVzz/h, for the isotope's tabulated quadrupole moment Q (Stone, IAEA, INDC(NDS)-0833, 2021). A site's number counts its element's sites in the structure's order.", "The gradient at Ni is less sure than the known error says. In our repeats of gradients over 0.3 × 10²¹ V/m² that passed our other checks, our DFT code's and VASP's sizes differed by over a quarter at 17 of 48 sites of Ni and 12 of 44 of Ir, against 4% of all others."], "caution": "Some of these results are doubtful; see the notes after them.", "values": {"sites": {"Mg1": {"Vzz_1e21_V_per_m2": -0.75, "asymmetry": 0.72, "isotope": "25Mg", "quadrupole_coupling_size_MHz": 3.63, "highest_NQR_line_MHz": 1.01}, "Mg2": {"Vzz_1e21_V_per_m2": 0.44, "asymmetry": 0.64, "isotope": "25Mg", "quadrupole_coupling_size_MHz": 2.12, "highest_NQR_line_MHz": 0.595}, "Mg3": {"Vzz_1e21_V_per_m2": 0.45, "asymmetry": 0.96, "isotope": "25Mg", "quadrupole_coupling_size_MHz": 2.18, "highest_NQR_line_MHz": 0.58}, "Mg4": {"Vzz_1e21_V_per_m2": -0.4, "asymmetry": 0.54, "isotope": "25Mg", "quadrupole_coupling_size_MHz": 1.92, "highest_NQR_line_MHz": 0.547}, "Ni": {"Vzz_1e21_V_per_m2": -0.73, "asymmetry": 0.78, "isotope": "61Ni", "quadrupole_coupling_size_MHz": 2.84, "highest_NQR_line_MHz": 1.56}, "Ga1": {"Vzz_1e21_V_per_m2": 11.1, "asymmetry": 0.63, "Vzz_axis": "along a", "isotope": "69Ga", "quadrupole_coupling_size_MHz": 45.9, "highest_NQR_line_MHz": 24.4}, "Ga2": {"Vzz_1e21_V_per_m2": 7.48, "asymmetry": 0.2, "Vzz_axis": "along a", "isotope": "69Ga", "quadrupole_coupling_size_MHz": 30.9, "highest_NQR_line_MHz": 15.6}, "Ga3": {"Vzz_1e21_V_per_m2": 7.69, "asymmetry": 0.01, "Vzz_axis": "along a", "isotope": "69Ga", "quadrupole_coupling_size_MHz": 31.8, "highest_NQR_line_MHz": 15.9}}}, "structure": {"cell": {"a": 3.319, "b": 4.17, "c": 10.245}, "sites": [["Mg", "1a", 0, 0, 0], ["Mg", "1b", 0, 0.5, 0.346], ["Mg", "1c", 0.5, 0, 0.5344], ["Mg", "1d", 0.5, 0.5, 0.832], ["Ni", "1a", 0, 0, 0.7378], ["Ga", "1b", 0, 0.5, 0.6196], ["Ga", "1c", 0.5, 0, 0.254], ["Ga", "1d", 0.5, 0.5, 0.106]], "relaxed_in": "r²SCAN", "starting_structure": "a guess, made by putting other elements into a known structure and scaling its cell"}, "ground_state": {"method": "r²SCAN", "program": "our DFT code", "energy_above_hull_meV_per_atom": 78, "magnetic_order": "none"}, "notes_on_the_results": {"notes": ["By Löwdin's projections, Ga1's p orbital along the axis of Vzz holds 0.86 electrons, and the two across it 1.20 each on average; Ga2's p orbital along the axis of Vzz holds 0.85 electrons, and the two across it 1.03 each on average; Ga3's p orbital along the axis of Vzz holds 0.84 electrons, and the two across it 1.02 each on average. These counts move charge from anions to cations, so they compare only between sites with like neighbours, and to about 0.03 electron. In our tests such counts followed large changes of a gradient, but not always those of about 10%.", "At Mg1, Mg2, Mg3, Mg4 and Ni, a coarser mesh of k-points may change the gradient by up to a quarter, or by 0.04 × 10²¹ V/m² where it is small.", "Where the asymmetry is near 1, Vzz's sign and axis say little."]}, "run_times": {"this_property": ["Our DFT code, r²SCAN single point with electric field gradients, 2 runs (8 atoms): 24 s (1,350 k-points) and 41 s (2,808 k-points) on 16 vCPUs (AMD EPYC).", "Our DFT code, r²SCAN single point (8 atoms, 624 k-points): 52 s on 4 vCPUs (AMD EPYC).", "Together these used 21 vCPU-minutes."]}}